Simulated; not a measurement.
{"formula": "TbNiSb", "space_group": "F-43m", "property": "band gap", "method": {"name": "HSE06, without phonons or spin–orbit coupling, but for the values that name the coupling", "program": "our DFT code", "known_error": "In our tests on eight compounds of Cr, Fe, Co or Ni without moments, HSE06's gap was always wider than the measured one, by 0.5 to 2.3 eV, about as much as it lay above plain r²SCAN's."}, "notes": ["HSE06's band edges were sought on its k-mesh, at points where the ground state's bands lie at or near their edges, and where its own levels pointed to a narrower gap. So a place that symmetry doesn't fix is usually taken from those bands, and is only rough.", "Real 4f levels can lie within the gap, and absorb light below it.", "Coordinates of k are in the reciprocal axes of the conventional cell.", "The remaining notes are on the crystal's structure and ground state.", "Tb is calculated as trivalent, with its 4f electrons held in the core, so their moment and levels are left out. Its PAW file is pslibrary's, regenerated with an added f projector that was set by agreement with VASP.", "The ground state's values with spin–orbit coupling are our DFT code's without it, plus the changes that VASP finds in r²SCAN, since our DFT code can't add it with our PAW files that hold 4f electrons in the core."], "caution": "The crystal's structure or ground state is in some doubt; see the notes after the results.", "structure": {"cell": {"a": 6.333}, "sites": [["Tb", "4a", 0, 0, 0], ["Ni", "4c", 0.25, 0.25, 0.25], ["Sb", "4b", 0.5, 0.5, 0.5]], "relaxed_in": "r²SCAN", "starting_structure": "a measured one from the Crystallography Open Database"}, "values": {"band_gap_eV": 0.47, "gap_type": "indirect", "valence_top_at": "Γ", "conduction_bottom_at": "X", "least_direct_gap_eV": 1.54, "least_direct_gap_at": "near k = (0.17, 0.06, 0)", "band_gap_with_spin_orbit_eV": 0.45, "least_direct_gap_with_spin_orbit_eV": 1.46}, "ground_state": {"method": "r²SCAN", "program": "our DFT code", "energy_above_hull_meV_per_atom": 0, "band_gap_eV": 0.43, "band_gap_with_spin_orbit_eV": 0.42, "magnetic_order_without_4f_moments": "none"}, "notes_on_the_results": {"notes": ["The gap with spin–orbit coupling is HSE06's, less the 0.02 eV that the coupling takes from the gap in VASP's r²SCAN on this structure. That is only an estimate. The least direct gap with it is estimated in the same way. The coupling can't be added in our DFT code, since our PAW files with 4f electrons in the core are only scalar-relativistic.", "The remaining notes are on the crystal's structure and ground state.", "Learned potentials relaxed some other structures of this formula and put them higher, and DFT didn't calculate them, so one may still be lower."]}, "run_times": {"this_property": ["Our DFT code, HSE06 single point with band energies (3 atoms, 6×6×6 k-mesh, bands at 1 k-point): 18 s on 16 vCPUs (AMD EPYC)."]}}